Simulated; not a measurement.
{"title": "On amorphous Al₂O₃ with 7.2 F per nm², SiCl₄ hands one Cl to one Al atom, and leaves with one of the surface's halogen atoms", "sort": "barrier of a ligand exchange", "process": "A model of a step in thermal atomic layer etching. Materials and reagents are varied systematically, so this pair needn't be a known or workable etch.", "equation": "F* + SiCl₄ → Cl* + SiFCl₃", "notation": "A star marks what is bound to the surface. Each gas is the one written molecule, though some would condense or form dimers, as those of Al and Ga do strongly.", "surface": "amorphous Al₂O₃ with 7.2 F per nm². The reacting atom is one of the top Al atoms, chosen for its bonds to F. It starts with 2 O and 2 F as neighbours, of which 1 F is terminal. Only paths that hand the ligand to that atom were searched.", "series": [{"series": "On fluorides and fluorinated surfaces, SiCl₄ hands one Cl to a metal atom, and leaves with one of the surface's halogen atoms", "what_changes": "the surface", "here": "amorphous Al₂O₃ with 7.2 F per nm²"}, {"series": "On surfaces of Al₂O₃ that end in a halide, SiCl₄ hands one Cl to a metal atom, and leaves with one of the surface's halogen atoms", "what_changes": "the face or the site", "here": "amorphous Al₂O₃ with 7.2 F per nm²"}, {"series": "On amorphous Al₂O₃ with 7.2 F per nm², a reagent hands one Cl to one Al atom, and leaves with one of the surface's halogen atoms", "what_changes": "the reagent", "here": "SiCl₄"}, {"series": "On amorphous Al₂O₃ with 7.2 F per nm², MCl₄ hands one Cl to one Al atom, and leaves with one of the surface's halogen atoms", "what_changes": "the central atom M", "here": "Si"}, {"series": "On amorphous Al₂O₃ with 7.2 F per nm², a compound of Si hands one Cl to one Al atom, and leaves with one of the surface's halogen atoms", "what_changes": "the ligands that stay", "here": "SiCl₄"}, {"series": "On amorphous Al₂O₃ with 7.2 F per nm², SiL₄ hands one L to one Al atom, and leaves with one of the surface's halogen atoms", "what_changes": "the ligand L", "here": "Cl"}], "method": {"slab": "The slab was cut from a glass that the learned potential PET-MAD-S 1.6 quenched from the melt, and that r²SCAN+rVV10 relaxed to zero stress. Its lower part is held, and carries three split water molecules. That potential placed the water, and annealed the slab, and r²SCAN+rVV10 then chose among several forms. The top's F atoms took the places of the hydroxyls from four split water molecules. A search with that potential then led to a lower form of its top, which DFT confirmed and relaxed. For this record DFT relaxed all but the 52 held atoms of the slab's 103 (Al₃₆H₆O₅₃F₈), in a periodic cell of 10.36 by 10.70 Å at 90° (1.11 nm²) that is 27.5 Å high.", "dft": "Plane-wave PAW DFT, with a cutoff of 570 eV (around which the plane waves fade out), the Γ point alone, Gaussian smearing of 0.02 eV and a dipole correction. Each gas is one molecule in a box, at the same cutoff. Structures were converged on r²SCAN+rVV10's own forces, to 0.03 eV/Å unless a doubt says otherwise, by our optimiser, in which a learned potential only chooses the next point. Each energy is then a single point with a search for lower electronic states, magnetic ones included. The values in HSE06-D3(BJ), rev-vdW-DF2, RPBE and ωB97M-V are such single points on r²SCAN+rVV10's structures, and not those methods' own minima or saddles. RPBE has no dispersion term, so can put a state that dispersion binds, as it does a large adsorbed molecule, far too high.", "search": "Paths were searched with the potential PET-MAD (PET-MAD-S 1.6, learned from r²SCAN without spin), with D3(BJ) added. From 52 choices of reacting atoms it relaxed 224 poses with the bonds half made, tried to climb from 33 of them to saddles, and drove the bonds from 20 other starts, and found 35 paths, repeats included. The choices were of these sorts: Si goes to a terminal F of the same Al atom; Si goes to a terminal F that isn't bonded to that Al atom; Si goes to a bridging F of the same Al atom; Si goes to a bridging F that isn't bonded to that Al atom. 3 of the lowest paths were then tried in DFT. The record gives one that runs downhill from the gas if there is one, and otherwise the lowest, preferring those without side reactions. Each saddle has a negative curvature in DFT, and was followed down on both sides. A lower path, or another reaction altogether, may exist. Any barrier between the gas and the path's start wasn't searched for in DFT. Where a path's products lie above its saddle, it was ranked mostly by their energy in the potential. The potential also searched for deeper bound states, from about 30 starts in which the ligand had already passed. In r²SCAN+rVV10, none had a rise to the products over 0.1 eV above the path's largest.", "zero_point_terms": "They are harmonic, from the vibrations of 10 atoms at and around the reacting bonds, with all the others held.", "warnings": "The optimiser's points go through the program's interface for dynamics, which can warn of a trajectory's energy whenever the search jumps to an unrelated structure. A real change of electronic state at a given structure shows against its single point, and is then listed as a doubt."}, "known_errors": ["This sort missed our check against the temperatures at which chlorosilanes begin to exchange Cl for F on fluoride powders, which tests only an order. Over 14 cases, the path's highest point over the free reagent in r²SCAN+rVV10 put 16 of 22 like pairs (73%) in the measured order, where the mark was 75% and chance gives 50%. No other reagent or sort of surface was tested. Si(CH₃)₄, which doesn't react, lay above SiCl₄ on 5 of the 5 fluorides that have both values, where the mark was 5 of 6. No single step's measured barrier was found.", "A search with twice the effort and another seed led DFT to a highest saddle or a product over 0.1 eV lower in 8 of 28 repeated cases (by up to 1.19 eV), and to another sort of outcome in 3. On bare oxides alone, it found a lower one in 4 of 7. A finer k-mesh changed 14 cases' energies by 0.003 eV on average (0.4% of their mean size), and by at most 0.01.", "Molecules and crystals passed our check of the changes between like cases, against measured or tabulated enthalpies, which include the vibrations that these energies lack. r²SCAN+rVV10's mean errors, with their shares of the enthalpies' mean size, were 0.17 eV (5%) for 19 sublimations of halides, 0.10 eV (9%) for 13 gaseous dimers and adducts, 0.31 eV (33%) for 9 gas reactions that each exchange two to four F for Cl (half of it from InF₃ alone) and 0.33 eV (35%) for 4 reactions that form gaseous acetylacetonates. In the first two groups its values mostly lie above the enthalpies. On r²SCAN+rVV10's structures the four shares were 4, 8, 50 and 52% in HSE06-D3(BJ); 11, 10, 39 and 46% in rev-vdW-DF2; 43, 42, 41 and 53% in RPBE; 4, 5, 35 and 24% in ωB97M-V.", "Energies are electronic ones, extrapolated to no smearing, with no zero-point, thermal or entropy terms and no spin–orbit coupling. They hold for this slab and coverage, and the slab's size wasn't varied for this case."], "doubts": ["This is one patch of 1.1 nm² of one glass, whose sites differ from each other and from other patches'."], "reacting_bonds": {"site_and_mechanism": "Si goes to a terminal F of the same Al atom", "bonds_to_form": ["Cl106–Al84", "Si104–F101"], "bonds_to_break": ["Si104–Cl106"], "bonds_free_to_break_or_stay": ["F101–Al84"]}, "outcome": "One saddle was found on the path.", "values": [{"quantity": "barrier", "definition": "The energy of the saddle less that of the adsorbed complex. The path itself starts 0.14 eV above the latter, and no barrier between those two was calculated.", "eV": {"r²SCAN+rVV10": 0.65, "HSE06-D3(BJ)": 0.73, "rev-vdW-DF2": 0.65, "RPBE": 0.67, "ωB97M-V": 0.69}, "agreement": "The slab's 4 methods with dispersion span 0.08 eV, or 12% of r²SCAN+rVV10's value.", "zero_point_term_to_add_eV": {"r²SCAN+rVV10": -0.01}}, {"quantity": "saddle's energy from the gas", "definition": "The energy of the saddle less that of the reactants apart. It's negative where the saddle lies below the gas's level.", "eV": {"r²SCAN+rVV10": 0.12, "HSE06-D3(BJ)": 0.06, "rev-vdW-DF2": 0.2, "RPBE": 0.88, "ωB97M-V": 0.12}, "agreement": "The slab's 4 methods with dispersion agree on the sign, and span 0.14 eV, or 117% of r²SCAN+rVV10's value. RPBE, without dispersion, has the same sign as r²SCAN+rVV10.", "zero_point_term_to_add_eV": {"r²SCAN+rVV10": 0.01}}, {"quantity": "reverse barrier", "definition": "The energy of the saddle less that of the path's end.", "eV": {"r²SCAN+rVV10": 0.78, "HSE06-D3(BJ)": 0.8, "rev-vdW-DF2": 0.71, "RPBE": 0.74, "ωB97M-V": 0.8}, "agreement": "The slab's 4 methods with dispersion span 0.09 eV, or 12% of r²SCAN+rVV10's value.", "zero_point_term_to_add_eV": {"r²SCAN+rVV10": -0.02}}, {"quantity": "largest rise", "definition": "Each method's own largest rise from one state to a later one, between the reactants and the products, among the states that it calculated. In r²SCAN+rVV10 it's from the adsorbed complex to the saddle.", "eV": {"r²SCAN+rVV10": 0.65, "HSE06-D3(BJ)": 0.73, "rev-vdW-DF2": 0.65, "RPBE": 0.88, "ωB97M-V": 0.69}, "agreement": "The slab's 4 methods with dispersion span 0.08 eV, or 12% of r²SCAN+rVV10's value.", "zero_point_term_to_add_eV": {"r²SCAN+rVV10": -0.01}}, {"quantity": "adsorption energy", "definition": "The energy of the adsorbed complex less that of the reactants apart. It's negative where the gas binds, before it reacts. Only places near the reacting sites were searched.", "eV": {"r²SCAN+rVV10": -0.53, "HSE06-D3(BJ)": -0.66, "rev-vdW-DF2": -0.45, "RPBE": 0.21, "ωB97M-V": -0.57}, "agreement": "The slab's 4 methods with dispersion agree on the sign, and span 0.21 eV, or 40% of r²SCAN+rVV10's value. RPBE, without dispersion, has the opposite sign to r²SCAN+rVV10.", "zero_point_term_to_add_eV": {"r²SCAN+rVV10": 0.01}}, {"quantity": "reaction energy", "definition": "The energy of the products apart less that of the reactants apart. It's negative where the step releases energy. The surface after was relaxed from this path's end, and may not be in its lowest form.", "eV": {"r²SCAN+rVV10": -0.31, "HSE06-D3(BJ)": -0.31, "rev-vdW-DF2": -0.24, "RPBE": -0.17, "ωB97M-V": -0.32}, "agreement": "The slab's 4 methods with dispersion agree on the sign, and span 0.08 eV, or 26% of r²SCAN+rVV10's value. RPBE, without dispersion, has the same sign as r²SCAN+rVV10.", "zero_point_term_to_add_eV": {"r²SCAN+rVV10": 0.01}}, {"quantity": "reaction energy before anything leaves", "definition": "The energy of the path's end less that of the reactants apart.", "eV": {"r²SCAN+rVV10": -0.66, "HSE06-D3(BJ)": -0.74, "rev-vdW-DF2": -0.51, "RPBE": 0.14, "ωB97M-V": -0.68}, "agreement": "The slab's 4 methods with dispersion agree on the sign, and span 0.23 eV, or 35% of r²SCAN+rVV10's value. RPBE, without dispersion, has the opposite sign to r²SCAN+rVV10.", "zero_point_term_to_add_eV": {"r²SCAN+rVV10": 0.02}}, {"quantity": "desorption energy of what leaves", "definition": "The energy of the products apart less that of the path's end. It includes the surface's relaxation afterwards, and no barrier to it was searched for.", "eV": {"r²SCAN+rVV10": 0.35, "HSE06-D3(BJ)": 0.43, "rev-vdW-DF2": 0.27, "RPBE": -0.32, "ωB97M-V": 0.36}, "agreement": "The slab's 4 methods with dispersion agree on the sign, and span 0.16 eV, or 46% of r²SCAN+rVV10's value. RPBE, without dispersion, has the opposite sign to r²SCAN+rVV10.", "zero_point_term_to_add_eV": {"r²SCAN+rVV10": -0.02}}], "rate_constants": {"about": "log₁₀ of rates in s⁻¹ over one saddle at one site, by harmonic transition-state theory. Each takes its method's energies, and r²SCAN+rVV10's quantum vibrations of the atoms that the zero-point terms cover, with those under 50 cm⁻¹ raised to that. The spread is that of the methods with dispersion. It isn't the whole error, since tunnelling, other paths, anharmonic motion and the other atoms' entropy are left out. None is given where a barrier is too low for the theory, or from a molecule that the method binds by under 3kT. They haven't been checked against measurements, and aren't rates of growth or etching.", "tables": [{"of": "From the gas over the saddle. It's for a free site and an ideal gas at 1 Torr, and holds while adsorbed molecules mostly desorb again. None is given where they would mostly fill the site.", "rates": [{"celsius": 150, "log10_per_second": {"r²SCAN+rVV10": -1.4, "HSE06-D3(BJ)": -0.7, "rev-vdW-DF2": -2.4, "RPBE": -10.4, "ωB97M-V": -1.4}, "spread_in_decades": 1.7}, {"celsius": 250, "log10_per_second": {"r²SCAN+rVV10": -0.9, "HSE06-D3(BJ)": -0.4, "rev-vdW-DF2": -1.7, "RPBE": -8.3, "ωB97M-V": -1.0}, "spread_in_decades": 1.3}, {"celsius": 350, "log10_per_second": {"r²SCAN+rVV10": -0.6, "HSE06-D3(BJ)": -0.1, "rev-vdW-DF2": -1.3, "RPBE": -6.8, "ωB97M-V": -0.6}, "spread_in_decades": 1.2}]}, {"of": "From the adsorbed complex over the saddle. The molecule can desorb instead, so this doesn't rank gases by how readily they react.", "rates": [{"celsius": 150, "log10_per_second": {"r²SCAN+rVV10": 3.9, "HSE06-D3(BJ)": 3.0, "rev-vdW-DF2": 3.9, "RPBE": null, "ωB97M-V": 3.5}, "spread_in_decades": 0.9}, {"celsius": 250, "log10_per_second": {"r²SCAN+rVV10": 5.4, "HSE06-D3(BJ)": 4.7, "rev-vdW-DF2": 5.4, "RPBE": null, "ωB97M-V": 5.0}, "spread_in_decades": 0.7}, {"celsius": 350, "log10_per_second": {"r²SCAN+rVV10": 6.4, "HSE06-D3(BJ)": 5.8, "rev-vdW-DF2": 6.4, "RPBE": null, "ωB97M-V": 6.1}, "spread_in_decades": 0.6}]}, {"of": "Backwards from the path's end over the saddle. The molecule can desorb instead, so this doesn't rank gases by how readily they react.", "rates": [{"celsius": 150, "log10_per_second": {"r²SCAN+rVV10": 2.5, "HSE06-D3(BJ)": 2.3, "rev-vdW-DF2": 3.4, "RPBE": null, "ωB97M-V": 2.3}, "spread_in_decades": 1.1}, {"celsius": 250, "log10_per_second": {"r²SCAN+rVV10": 4.3, "HSE06-D3(BJ)": 4.1, "rev-vdW-DF2": 5.0, "RPBE": null, "ωB97M-V": 4.1}, "spread_in_decades": 0.9}, {"celsius": 350, "log10_per_second": {"r²SCAN+rVV10": 5.5, "HSE06-D3(BJ)": 5.3, "rev-vdW-DF2": 6.0, "RPBE": null, "ωB97M-V": 5.3}, "spread_in_decades": 0.7}]}]}, "states": {"about": "All of these are r²SCAN+rVV10's, unless a key names another method. An atom's number is its place in the cell, and a bonded neighbour is any atom within about 1.3 times the sum of the covalent radii, which at a saddle can be a mere contact. Energies count from the surface before the step, with any arriving gas far away. An imaginary wavenumber is from DFT's curvature along a direction that the optimiser's model gave, so its size is a lower limit. A slab's gap and edges are those of the whole thin slab at its k-points, surface states and underside included, so they aren't the material's own. Where a molecule has no bound empty level, its LUMO is a state of its box. The dipole is the whole cell's, and is positive where its positive end is on top.", "in_order": [{"state": "the surface before the step", "is": "a minimum", "lengths_Å": {"F101–Al84": 1.64}, "bonded_neighbours_Å": {"Al84": "F101 1.64, F100 1.75, O86 1.78, O87 1.80", "F101": "Al84 1.64"}, "bader_charges_e": {"Al84": 2.6, "F101": -0.87}, "gap_eV": {"r²SCAN+rVV10": 4.63, "HSE06-D3(BJ)": 5.66}, "band_edges_from_the_vacuum_eV": {"r²SCAN+rVV10": {"highest_filled": -8.27, "lowest_empty": -3.63}, "HSE06-D3(BJ)": {"highest_filled": -9.13, "lowest_empty": -3.47}}, "dipole_e_Å": -1.2}, {"state": "the arriving gas", "is": "a molecule of SiCl₄", "lengths_Å": {"Si104–Cl106": 2.02}, "bonded_neighbours_Å": {"Si104": "Cl108 2.02, Cl105 2.02, Cl106 2.02, Cl107 2.02", "Cl106": "Si104 2.02"}, "bader_charges_e": {"Si104": 3.03, "Cl106": -0.76}, "homo_lumo_gap_eV": {"r²SCAN+rVV10": 7.08, "HSE06-D3(BJ)": 7.89}}, {"state": "the adsorbed complex", "is": "a minimum off the path, the lowest that was found with the gas whole, which may lie at another site", "energy_eV": -0.53, "lengths_Å": {"Si104–Cl106": 2.0, "Cl105–Al89": 2.82, "Cl105–F71": 2.97}, "bonded_neighbours_Å": {"F71": "Al88 1.81, Al89 1.82", "Al89": "O90 1.81, O81 1.84, O78 1.85, O56 1.93, F71 1.82, Cl105 2.82", "Si104": "Cl106 2.00, Cl108 2.01, Cl107 2.02, Cl105 2.06", "Cl105": "Si104 2.06, Al89 2.82", "Cl106": "Si104 2.00"}, "bader_charges_e": {"F71": -0.9, "Al89": 2.6, "Si104": 3.03, "Cl105": -0.77, "Cl106": -0.73, "sum over the atoms from the gas": 0.03}, "gap_eV": {"r²SCAN+rVV10": 4.65, "HSE06-D3(BJ)": 5.68}, "dipole_e_Å": -0.9, "other_bonds_since_the_reactants": "Al89–Cl105 formed"}, {"state": "the path's start", "is": "a minimum", "energy_eV": -0.39, "lengths_Å": {"Cl106–Al84": 3.35, "Si104–F101": 3.32, "Si104–Cl106": 2.03, "F101–Al84": 1.64}}, {"state": "the saddle", "is": "a saddle", "energy_eV": 0.12, "lengths_Å": {"Cl106–Al84": 2.42, "Si104–F101": 2.14, "Si104–Cl106": 2.15, "F101–Al84": 1.75}, "angles_deg": {"Si104–Cl106–Al84": 92, "F101–Al84–Cl106": 76, "Cl106–Si104–F101": 75, "Al84–F101–Si104": 116}, "imaginary_wavenumber_per_cm": 77, "bonded_neighbours_Å": {"Al84": "F101 1.75, F100 1.77, O87 1.81, O86 1.81, Cl106 2.42", "F101": "Al84 1.75, Si104 2.14", "Si104": "Cl105 2.02, Cl107 2.04, Cl108 2.06, Cl106 2.15, F101 2.14", "Cl106": "Si104 2.15, Al84 2.42"}, "bader_charges_e": {"Al84": 2.6, "F101": -0.88, "Si104": 3.02, "Cl106": -0.77}, "gap_eV": {"r²SCAN+rVV10": 4.63, "HSE06-D3(BJ)": 5.62}, "dipole_e_Å": -1.16, "other_bonds_since_the_reactants": "Al75–F100 formed, and Al63–F100 parted"}, {"state": "the path's end", "is": "a minimum", "energy_eV": -0.66, "lengths_Å": {"Cl106–Al84": 2.11, "Si104–F101": 1.58, "Si104–Cl106": 3.55, "F101–Al84": 2.7}, "bonded_neighbours_Å": {"Al84": "F100 1.67, O86 1.79, O87 1.82, Cl106 2.11", "F101": "Si104 1.58", "Si104": "F101 1.58, Cl108 1.99, Cl105 2.00, Cl107 2.06", "Cl106": "Al84 2.11"}, "bader_charges_e": {"Al84": 2.57, "F101": -0.88, "Si104": 3.14, "Cl106": -0.82}, "gap_eV": {"r²SCAN+rVV10": 4.55, "HSE06-D3(BJ)": 5.4}, "dipole_e_Å": -1.0, "other_bonds_since_the_reactants": "Al89–Cl107 formed, and Al63–F100 parted"}, {"state": "the surface after the step", "is": "a minimum", "lengths_Å": {"Cl106–Al84": 2.08}, "bonded_neighbours_Å": {"Al84": "F100 1.75, O86 1.78, O87 1.80, Cl106 2.08", "Cl106": "Al84 2.08"}, "bader_charges_e": {"Al84": 2.56, "Cl106": -0.82}, "gap_eV": {"r²SCAN+rVV10": 4.64, "HSE06-D3(BJ)": 5.67}, "band_edges_from_the_vacuum_eV": {"r²SCAN+rVV10": {"highest_filled": -8.24, "lowest_empty": -3.6}, "HSE06-D3(BJ)": {"highest_filled": -9.1, "lowest_empty": -3.43}}, "dipole_e_Å": -1.18}, {"state": "the leaving gas", "is": "a molecule of SiCl₃F", "lengths_Å": {"Si104–F101": 1.57}, "bonded_neighbours_Å": {"F101": "Si104 1.57", "Si104": "F101 1.57, Cl108 2.01, Cl107 2.01, Cl105 2.01"}, "bader_charges_e": {"F101": -0.86, "Si104": 3.14}, "homo_lumo_gap_eV": {"r²SCAN+rVV10": 7.46, "HSE06-D3(BJ)": 8.18}}]}, "structures": {"about": "Positions in Å of the reacting groups and the atoms that hold them, with the vacuum along +z. The minima and saddles are r²SCAN+rVV10's. The slab is periodic in its plane, so two bonded atoms may be printed a cell apart.", "the path's start": "Al84 7.92 0.13 15.73; O86 7.71 1.89 15.76; O87 6.61 -0.64 14.77; Al89 7.79 -4.91 15.09; F100 9.46 0.29 14.91; F101 8.22 -0.71 17.11; Si104 5.54 -1.26 18.98; Cl105 7.03 -0.92 20.29; Cl106 5.29 0.37 17.79; Cl107 5.95 -2.91 17.88; Cl108 3.80 -1.57 19.97", "the saddle": "Al84 7.73 0.06 15.97; O86 7.54 1.84 15.71; O87 6.55 -0.64 14.79; Al89 7.79 -4.95 15.12; F100 9.44 0.44 15.72; F101 8.09 -1.45 16.77; Si104 7.30 -1.66 18.75; Cl105 9.26 -1.71 19.25; Cl106 6.55 0.23 18.07; Cl107 6.46 -3.35 17.97; Cl108 6.37 -1.59 20.58", "the path's end": "Al84 7.40 0.19 16.20; O86 7.65 1.88 15.67; O87 6.50 -0.65 14.85; Al89 7.80 -4.93 15.18; F100 9.02 -0.24 16.24; F101 7.45 -2.33 17.19; Si104 6.81 -3.16 18.37; Cl105 7.62 -2.63 20.11; Cl106 6.23 0.32 17.95; Cl107 7.36 -5.09 17.91; Cl108 4.82 -3.06 18.35"}, "run_times": ["search for a molecule's low forms with the learned potential OrbMol-v2, 2 runs (5 atoms): 13 to 18 s each on 8 vCPUs (AMD EPYC).", "search for the step's paths with the learned potential PET-MAD and D3(BJ) (108 atoms): 4,638 s on 16 vCPUs (Intel Xeon).", "r²SCAN+rVV10 relaxation, with the learned potential PET-MAD choosing the steps, 11 runs (103 to 108 atoms): 36 to 386 s each on 16 vCPUs (AMD EPYC, Intel Xeon).", "r²SCAN+rVV10 single point, with a search for lower electronic states, 14 runs (103 to 108 atoms): 38 to 189 s each on 16 vCPUs (AMD EPYC, Intel Xeon, Intel Xeon 6975P-C).", "r²SCAN+rVV10 relaxation of a molecule in the DFT code, with the learned potential PET-MAD choosing the steps, 3 runs (5 atoms): 16 to 35 s each on 8 vCPUs (AMD EPYC, Intel Xeon).", "r²SCAN+rVV10 single point of a molecule in the DFT code, with a search for lower electronic states, 5 runs (5 atoms): 22 to 88 s each on 8 vCPUs (AMD EPYC, Intel Xeon).", "r²SCAN+rVV10 search for saddles and their ends in the DFT code, with the learned potential PET-MAD choosing the steps (108 atoms): 810 s on 16 vCPUs (AMD EPYC).", "rev-vdW-DF2 single point of a molecule in the DFT code, with a search for lower electronic states, 4 runs (5 atoms): 15 to 35 s each on 8 vCPUs (AMD EPYC).", "RPBE single point of a molecule in the DFT code, with a search for lower electronic states, 4 runs (5 atoms): 8 to 43 s each on 8 vCPUs (AMD EPYC, Intel Xeon).", "HSE06-D3(BJ) single point of a molecule in the DFT code, with a search for lower electronic states, 4 runs (5 atoms): 16 to 105 s each on 8 vCPUs (AMD EPYC, Intel Xeon).", "ωB97M-V single point of a molecule in the DFT code, with a search for lower electronic states, 4 runs (5 atoms): 55 to 116 s each on 8 vCPUs (AMD EPYC).", "rev-vdW-DF2 single point, with a search for lower electronic states, 3 runs (103 atoms): 38 to 57 s each on 16 vCPUs (AMD EPYC).", "RPBE single point, with a search for lower electronic states, 3 runs (103 atoms): 21 to 41 s each on 16 vCPUs (AMD EPYC, Intel Xeon).", "HSE06-D3(BJ) single point, with a search for lower electronic states, 3 runs (103 atoms): 11 to 14 s each on one H200.", "ωB97M-V single point, with a search for lower electronic states, 3 runs (103 atoms): 21 to 22 s each on one H200.", "rev-vdW-DF2 single points on 4 structures in the DFT code, with a search for lower electronic states (108 atoms): 275 s on 16 vCPUs (Intel Xeon).", "RPBE single points on 4 structures in the DFT code, with a search for lower electronic states (108 atoms): 309 s on 16 vCPUs (Intel Xeon).", "HSE06-D3(BJ) single points on 4 structures in the DFT code, with a search for lower electronic states (108 atoms): 848 s on 16 vCPUs (Intel Xeon 6975P-C).", "ωB97M-V single points on 4 structures in the DFT code, with a search for lower electronic states (108 atoms): 2,161 s on 16 vCPUs (Intel Xeon).", "r²SCAN+rVV10 force constants by finite differences in the DFT code, 5 runs (103 to 108 atoms): 274 to 991 s each on 16 vCPUs (AMD EPYC, Intel Xeon).", "r²SCAN+rVV10 force constants by finite differences in the DFT code, 2 runs (5 atoms): 74 to 170 s each on 8 vCPUs (AMD EPYC).", "search for bound states with the learned potential PET-MAD and D3(BJ) (108 atoms): 335 s on 16 vCPUs (Intel Xeon).", "search for low forms with the learned potential PET-MAD and D3(BJ) (103 atoms): 1,075 s on 16 vCPUs (AMD EPYC).", "r²SCAN+rVV10 relaxation of a molecule in the DFT code, with the learned potential OrbMol-v2 choosing the steps, 2 runs (5 atoms): 16 to 17 s each on 16 vCPUs (AMD EPYC)."]}